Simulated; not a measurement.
{"formula": "CsNaSiH6", "space_group": "P312", "property": "refractive index and optical absorption", "method": {"name": "r²SCAN by independent particles, moved to HSE06's gap, without excitons, local fields, phonons or spin–orbit coupling", "program": "dft", "known_error": "In our tests on 54 crystals with direct gaps over 1.2 eV, it missed the refractive index measured below the gap by 3% on average, while Abbe numbers were about a quarter too high, and absorption near the edge was often only half the measured."}, "notes": ["The onsets share the error of HSE06's gap. In our tests on 150 semiconductors to which it gave 1 to 4 eV, HSE06 missed the measured gap by 0.3 eV on average, and was up to about 1 eV too narrow in ionic ones.", "Coordinates of k are in the reciprocal axes of the conventional cell.", "The remaining notes are on the crystal's structure and ground state.", "The gap in r²SCAN is typically 20 to 30% too narrow, by our tests."], "structure": {"cell": {"a": 5.29, "c": 5.981}, "sites": [["Cs", "1a", 0, 0, 0], ["Na", "1d", "1/3", "2/3", 0.5], ["Si", "1f", "2/3", "1/3", 0.5], ["H", "6l", 0.4241, 0.0836, 0.6564]], "relaxed_in": "r²SCAN", "starting_structure": "a calculated one from the Alexandria database"}, "values": {"refractive_index_at_long_wavelengths": 1.65, "electronic_permittivity": 2.73, "refractive_index_at_589_nm": 1.69, "refractive_index_at_589_nm_by_polarisation": {"across c": 1.68, "along c": 1.71}, "birefringence_at_long_wavelengths": 0.02, "birefringence_at_589_nm": 0.023, "abbe_number": 23, "onset_of_direct_absorption_at_1_per_μm_eV": 3.78, "onset_above_band_gap_eV": 0.82, "onset_of_direct_absorption_at_10_per_μm_eV": 4.68, "direct_absorption_at_589_nm_per_μm": 0, "efficiency_of_an_ideal_solar_cell_0.5_μm_thick_by_direct_absorption_percent": 0.9}, "ground_state": {"method": "r²SCAN", "program": "dft", "energy_above_hull_meV_per_atom": 51, "magnetic_order": "none"}, "notes_on_the_results": {"notes": ["Every transition is moved up by 0.60 eV, which makes the least direct gap 3.11 eV, as in HSE06. The band gap in HSE06 is 2.96 eV, and without phonons nothing is absorbed between the two.", "The transition across r²SCAN's least direct gap, at a point near k = (0, 0, 0.02), is forbidden or nearly so: its Kane energy 2|p|²/m is under 0.01 eV. No transition at that point up to 3.0 eV higher has a mean Kane energy of 1 eV.", "Direct absorption that is under 1 per μm, but can still matter in a thick piece, begins at the least direct gap of 3.11 eV.", "Some polarisation reaches 1 per μm at 3.59 eV, and at 3.95 eV all of them do, a spread of 0.35 eV. By axis, it is first reached at 3.95 eV across c and 3.59 eV along c.", "Up to 10 eV, the mean ε₂, smoothed by 0.1 eV, has peaks of 1.4 at 5.5 eV, 3.3 at 7.9 eV and 3.9 at 8.7 eV.", "Sunlight (AM1.5G) offers 2.1 mA/cm² above the band gap of 2.96 eV, of which a film 500 nm thick on a mirror, with no reflection at its front, absorbs 0.4 by direct transitions. With only the radiative loss of a perfect absorber with that gap, a film's efficiency would be 0.9%."]}, "run_times": {"this_property": ["HSE06 single point with band energies (9 atoms, 81 k-points, bands at 6 k-points): 15 s on 16 vCPUs (Intel Xeon).", "r²SCAN single point with independent-particle optics (9 atoms, 150 k-points, 75-point k-mesh for the optics, 45 bands, k·p interpolation between the k-points): 34 s on 4 vCPUs (Intel Xeon).", "r²SCAN single point with independent-particle optics (9 atoms, 150 k-points, 1 k-point for the optics, 16 empty bands): 12 s on 4 vCPUs (Intel Xeon).", "Together these used 7.1 vCPU-minutes."]}}